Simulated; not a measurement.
{"material": "amorphous SiO₂/largely crystalline HfO₂ with an oxide layer of 75% La and 25% Sm", "family": "dipole layers between amorphous silica and largely crystalline hafnia", "design": {"dopant": "La", "codopant": "Sm", "share": 25}, "added_cations_1e14_per_cm2": {"La": 5.44, "Sm": 1.81}, "method": "Learned potentials made this structure. NEP89 quenched the two films, and PET-MAD relaxed them, and then, with every mass set to 25 u, melted the middle of the stack at 5000 K, held it at 3200 K for 4.5 ps, cooled it to 1400 K in 9 ps and then to 100 K, and relaxed it. r²SCAN in our DFT code at 500 eV (PAW, Γ point, dipole correction) then relaxed it for up to 12 steps, towards 0.12 eV/Å. Atoms tagged 0 stayed where the potentials put them, and those tagged 2 moved as one body. The undoped stacks' and crystalline oxides' values were calculated beforehand in our DFT code, with the same PAW files. A threshold shift is the vacuum step of a blank, which is the same stack with a layer of HfO₂, less this stack's. The learned potential is poor for open 4f shells, so it melted Y in place of Sm, and only the DFT relaxation tells the two apart. There Sm is trivalent, with its 4f electrons held in the core, so their levels are left out of the gap.", "check_against_measurements": "This method missed its check: for six elements, differences between mean shifts were 0.32 V off, where 0.25 was allowed and predicting no change gives 0.44. That supports a large change's direction, and not its size. The other quantities are unchecked. No measured shift was compared for Sm.", "limits": "There is no silicon channel, gate metal or fixed charge, and the layer was put at the interface by hand. The potentials have no explicit long-range electrostatics. PET-MAD's energies favour large dipoles more than r²SCAN's do, so it probably exaggerates differences between layers. The slab's free faces can set its gap. The melt's height is fixed by an assumed volume for each oxide, which the added thickness mostly repeats.", "note": "This is one small glass. Its step scatters from glass to glass by 0.6 to 1.2 V, depending on the layer, so only the mean of many is a prediction. A state's shares are as our DFT code divides it among the atoms, and another division would give other shares.", "caution": "Some of these results are doubtful; see the notes after them.", "zero_of_the_shifts": "The blank only adds HfO₂ to HfO₂, which should shift nothing, yet its vacuum step lies 0.26 ± 0.05 V from that of the stack with no layer, for an unknown cause. So the zero of these shifts is unsure by about that much, and those from the blank were mostly more negative than the measured ones.", "threshold_shift_of_all_cells_V": {"mean": -0.629, "standard_error": 0.072, "cells": 127, "mean_from_the_stack_with_no_layer": -0.373}, "r2SCAN": {"vacuum_step_hafnia_less_silica_eV": -1.48, "slab_gap_eV": 4.242, "highest_filled_state_shares": {"O": 0.91, "Si": 0.01, "Hf": 0.01, "La": 0.07, "Sm": 0.01}, "lowest_empty_state_shares": {"O": 0.4, "Si": 0.0, "Hf": 0.6, "La": 0.0, "Sm": 0.0}, "threshold_shift_V": -0.345, "largest_force_left_eV_per_angstrom": 0.264, "dopants": {"La": {"effective_coordination_number": 5.34, "oxygen_bond_angstrom": 2.406, "share_of_its_oxygens_on_Si": 0.46, "share_of_its_oxygens_on_Hf": 0.65}, "Sm": {"effective_coordination_number": 5.42, "oxygen_bond_angstrom": 2.337, "share_of_its_oxygens_on_Si": 0.0, "share_of_its_oxygens_on_Hf": 0.9}}, "Si_O_Si_bridges": 42, "oxygens_on_one_Si": 12, "O_O_bonds": 0}, "structure_from_the_learned_potentials": {"cell_angstrom": [10.5, 10.5, 29.0], "elements": "O Si O O O O O O Si Si O O O Si O O O Si O O Si O O O Si Si O Si Si Si Si O O O O O O Si Si O Si O Si O O O O O Si Si O O O Si O O O Si O O Si O Si O O Si Si O O O O O Hf O O O Hf O O O O O O O O O Hf O Hf O O O O O O O Hf O O O O O Hf O Hf O O O Hf O Hf Hf Hf O O O Hf O Hf Hf O O O Hf Hf O Hf O Hf O O Hf O O O Hf O Hf Hf Hf O Hf O O O La O O O Sm O Sm O La O O O O La La La O O La", "tags": "11000011000111110101000110110001100010001001010111000100100101010110100021211122221122221212212211122111121222221212111121122122212211111212211111111111111111111111", "positions_angstrom": [[9.024, 4.051, 12.082], [0.754, 1.282, 9.212], [7.84, 9.416, 5.552], [8.157, 5.403, 7.341], [1.144, 0.239, 5.799], [3.814, 4.537, 5.539], [6.138, 8.669, 10.115], [6.734, 0.84, 9.591], [5.002, 1.686, 6.074], [2.759, 5.348, 6.502], [5.724, 2.92, 5.328], [3.33, 6.144, 11.875], [4.284, 10.396, 9.875], [3.202, 0.357, 11.086], [1.748, 7.454, 13.468], [5.999, 6.688, 12.015], [7.448, 3.324, 8.85], [9.726, 5.248, 11.263], [1.737, 1.59, 7.921], [2.869, 9.905, 12.334], [8.158, 5.497, 5.714], [0.932, 2.723, 5.601], [3.029, 6.828, 5.92], [9.342, 5.044, 9.672], [9.238, 8.292, 11.646], [9.995, 9.21, 8.604], [9.663, 8.684, 10.108], [1.928, 6.023, 12.73], [6.322, 9.556, 6.118], [4.019, 7.942, 6.536], [8.679, 4.283, 8.392], [5.125, 5.64, 9.923], [9.096, 6.68, 11.75], [1.177, 5.092, 6.401], [6.14, 9.698, 7.736], [0.122, 8.522, 5.556], [1.994, 4.895, 13.946], [4.744, 5.787, 8.398], [5.435, 4.437, 5.783], [9.903, 0.354, 8.654], [4.817, 5.674, 11.51], [5.652, 0.36, 5.458], [0.051, 3.935, 6.179], [3.885, 1.714, 11.782], [9.838, 3.474, 7.573], [5.181, 2.936, 9.988], [8.956, 8.503, 7.592], [1.803, 0.561, 10.258], [9.465, 1.632, 15.332], [6.211, 2.287, 8.955], [4.578, 7.365, 7.973], [5.369, 8.294, 5.704], [9.338, 4.465, 5.225], [6.189, 8.307, 11.688], [8.583, 6.984, 5.314], [2.973, 9.179, 6.446], [10.488, 2.36, 10.107], [1.333, 9.26, 6.403], [5.412, 1.902, 7.62], [0.81, 5.489, 11.653], [9.041, 8.372, 5.97], [5.243, 8.984, 12.762], [1.845, 1.586, 6.301], [7.703, 8.755, 12.096], [5.596, 4.886, 7.345], [5.173, 2.688, 11.604], [5.759, 10.01, 9.293], [3.397, 1.702, 5.892], [10.088, 9.07, 12.736], [3.217, 5.222, 8.085], [0.969, 8.95, 7.959], [6.674, 5.241, 5.084], [6.509, 7.757, 23.489], [1.639, 1.146, 18.552], [10.466, 6.019, 23.863], [4.039, 5.978, 20.299], [8.022, 9.574, 18.243], [3.524, 2.611, 16.418], [2.408, 9.515, 23.91], [5.212, 9.506, 23.859], [2.726, 4.26, 22.086], [0.007, 4.27, 21.899], [1.822, 3.913, 19.113], [6.771, 2.437, 19.957], [2.408, 6.009, 23.904], [7.982, 0.76, 22.098], [6.508, 0.758, 23.486], [7.654, 9.511, 23.916], [10.498, 4.421, 19.758], [0.013, 0.762, 21.902], [4.198, 2.468, 20.118], [10.458, 2.522, 23.853], [2.732, 0.76, 22.095], [9.326, 0.69, 18.287], [5.263, 7.752, 21.901], [7.985, 7.765, 22.105], [3.391, 8.881, 14.033], [5.64, 3.024, 14.829], [4.246, 0.714, 18.111], [5.255, 4.256, 21.893], [2.402, 2.514, 23.905], [4.29, 7.162, 14.676], [3.082, 2.518, 18.336], [6.568, 9.302, 19.601], [0.75, 4.655, 15.526], [0.015, 7.776, 21.91], [9.62, 2.519, 20.146], [7.979, 4.266, 22.093], [3.846, 6.009, 22.376], [7.649, 2.511, 23.904], [9.097, 6.015, 22.389], [1.258, 4.263, 23.483], [2.838, 5.814, 18.587], [5.261, 0.753, 21.898], [1.176, 9.262, 19.37], [5.211, 6.002, 23.855], [5.167, 7.768, 19.796], [9.376, 7.976, 18.082], [10.349, 7.791, 19.796], [8.155, 2.481, 18.338], [5.207, 2.51, 23.852], [8.191, 2.281, 16.193], [3.776, 7.632, 18.255], [1.264, 7.765, 23.493], [1.259, 0.764, 23.487], [6.786, 0.813, 17.959], [3.848, 9.51, 22.381], [7.654, 6.008, 23.914], [9.092, 2.515, 22.379], [4.278, 4.4, 18.203], [10.464, 9.523, 23.874], [3.842, 2.51, 22.375], [1.138, 6.294, 19.463], [6.431, 6.217, 19.364], [4.124, 9.568, 20.259], [5.508, 0.71, 19.727], [7.177, 8.454, 16.846], [6.504, 4.259, 23.481], [0.15, 0.578, 19.747], [9.101, 9.515, 22.393], [2.733, 7.762, 22.098], [5.68, 4.274, 19.673], [9.829, 5.964, 15.459], [9.235, 9.534, 20.267], [5.002, 4.228, 12.234], [6.363, 7.992, 14.776], [2.114, 9.175, 15.678], [9.506, 4.15, 18.06], [6.614, 2.245, 12.152], [2.718, 9.616, 17.827], [4.749, 9.924, 15.212], [5.337, 1.292, 16.112], [6.66, 5.705, 15.428], [0.053, 8.521, 14.911], [2.152, 5.404, 16.715], [8.964, 1.828, 13.778], [0.152, 2.77, 15.545], [9.261, 6.011, 20.274], [7.982, 5.998, 17.42], [7.546, 3.821, 14.072], [4.331, 4.777, 15.485], [6.836, 3.987, 17.998], [9.774, 0.078, 15.618], [8.833, 1.674, 11.501]]}, "structure_after_r2SCAN": {"cell_angstrom": [10.5, 10.5, 29.0], "elements": "O Si O O O O O O Si Si O O O Si O O O Si O O Si O O O Si Si O Si Si Si Si O O O O O O Si Si O Si O Si O O O O O Si Si O O O Si O O O Si O O Si O Si O O Si Si O O O O O Hf O O O Hf O O O O O O O O O Hf O Hf O O O O O O O Hf O O O O O Hf O Hf O O O Hf O Hf Hf Hf O O O Hf O Hf Hf O O O Hf Hf O Hf O Hf O O Hf O O O Hf O Hf Hf Hf O Hf O O O La O O O Sm O Sm O La O O O O La La La O O La", "tags": "11000011000111110101000110110001100010001001010111000100100101010110100021211122221122221212212211122111121222221212111121122122212211111212211111111111111111111111", "positions_angstrom": [[9.1, 3.966, 11.943], [0.763, 1.303, 9.194], [7.84, 9.416, 5.552], [8.157, 5.403, 7.341], [1.144, 0.239, 5.799], [3.814, 4.537, 5.539], [6.176, 8.673, 10.068], [6.744, 0.84, 9.558], [5.002, 1.686, 6.074], [2.759, 5.348, 6.502], [5.724, 2.92, 5.328], [3.36, 6.09, 11.728], [4.28, 10.395, 9.805], [3.214, 0.338, 11.023], [1.789, 7.27, 13.351], [6.027, 6.662, 11.963], [7.448, 3.324, 8.85], [9.795, 5.188, 11.175], [1.737, 1.59, 7.921], [2.878, 9.786, 12.18], [8.158, 5.497, 5.714], [0.932, 2.723, 5.601], [3.029, 6.828, 5.92], [9.364, 5.083, 9.61], [9.283, 8.214, 11.626], [9.995, 9.21, 8.604], [9.675, 8.671, 10.101], [1.985, 5.841, 12.61], [6.322, 9.556, 6.118], [4.019, 7.942, 6.536], [8.679, 4.283, 8.392], [5.225, 5.604, 9.882], [9.165, 6.6, 11.728], [1.177, 5.092, 6.401], [6.14, 9.698, 7.736], [0.122, 8.522, 5.556], [2.105, 4.663, 13.751], [4.744, 5.787, 8.398], [5.435, 4.437, 5.783], [9.903, 0.354, 8.654], [4.863, 5.633, 11.448], [5.652, 0.36, 5.458], [0.051, 3.935, 6.179], [3.934, 1.644, 11.783], [9.838, 3.474, 7.573], [5.13, 2.922, 9.943], [8.956, 8.503, 7.592], [1.802, 0.592, 10.245], [9.63, 1.379, 15.04], [6.205, 2.292, 8.947], [4.578, 7.365, 7.973], [5.369, 8.294, 5.704], [9.338, 4.465, 5.225], [6.235, 8.272, 11.619], [8.583, 6.984, 5.314], [2.973, 9.179, 6.446], [10.503, 2.424, 10.017], [1.333, 9.26, 6.403], [5.412, 1.902, 7.62], [0.879, 5.385, 11.501], [9.041, 8.372, 5.97], [5.29, 9.0, 12.66], [1.845, 1.586, 6.301], [7.747, 8.666, 12.066], [5.596, 4.886, 7.345], [5.204, 2.645, 11.555], [5.762, 10.016, 9.27], [3.397, 1.702, 5.892], [10.14, 8.945, 12.729], [3.217, 5.222, 8.085], [0.969, 8.95, 7.959], [6.674, 5.241, 5.084], [7.078, 7.76, 22.981], [2.215, 1.17, 18.142], [11.034, 6.021, 23.355], [4.588, 5.952, 19.802], [8.653, 9.619, 17.619], [3.874, 2.472, 15.969], [2.976, 9.518, 23.402], [5.781, 9.509, 23.351], [3.295, 4.262, 21.578], [0.575, 4.273, 21.391], [2.463, 3.916, 18.85], [7.326, 2.404, 19.54], [2.977, 6.012, 23.396], [8.55, 0.763, 21.59], [7.076, 0.76, 22.978], [8.222, 9.514, 23.408], [11.109, 4.434, 19.265], [0.581, 0.764, 21.394], [4.774, 2.498, 19.687], [11.027, 2.525, 23.345], [3.3, 0.762, 21.587], [9.957, 0.762, 17.83], [5.831, 7.754, 21.393], [8.553, 7.767, 21.597], [3.408, 8.717, 13.806], [6.02, 3.036, 14.501], [4.855, 0.8, 17.707], [5.824, 4.259, 21.385], [2.97, 2.516, 23.397], [4.355, 7.026, 14.406], [3.637, 2.525, 17.926], [7.14, 9.278, 19.033], [0.93, 4.243, 15.461], [0.583, 7.778, 21.402], [10.148, 2.572, 19.674], [8.547, 4.268, 21.585], [4.415, 6.011, 21.868], [8.218, 2.514, 23.396], [9.665, 6.017, 21.881], [1.827, 4.266, 22.975], [3.41, 5.792, 18.1], [5.83, 0.756, 21.39], [1.742, 9.272, 18.949], [5.78, 6.005, 23.347], [5.753, 7.777, 19.285], [10.051, 7.997, 17.467], [10.917, 7.806, 19.268], [8.706, 2.455, 17.972], [5.776, 2.512, 23.344], [8.521, 2.316, 15.851], [4.386, 7.571, 17.731], [1.833, 7.767, 22.985], [1.827, 0.766, 22.979], [7.394, 0.805, 17.548], [4.416, 9.513, 21.873], [8.223, 6.01, 23.406], [9.66, 2.518, 21.871], [4.85, 4.355, 17.68], [11.032, 9.525, 23.366], [4.411, 2.513, 21.867], [1.71, 6.315, 18.954], [6.985, 6.201, 18.984], [4.696, 9.556, 19.759], [6.118, 0.665, 19.272], [7.658, 8.292, 16.498], [7.073, 4.261, 22.973], [0.738, 0.559, 19.281], [9.669, 9.517, 21.885], [3.301, 7.765, 21.59], [6.202, 4.261, 19.228], [10.018, 5.528, 15.098], [9.768, 9.52, 19.728], [4.995, 4.187, 12.191], [6.419, 7.911, 14.627], [2.143, 9.088, 15.378], [10.294, 4.08, 17.449], [6.669, 2.194, 11.985], [3.32, 9.623, 17.272], [4.74, 9.745, 15.18], [5.825, 1.21, 15.654], [6.929, 5.729, 15.149], [0.127, 8.227, 14.83], [2.469, 5.141, 16.399], [9.119, 1.529, 13.511], [0.499, 2.291, 15.205], [9.821, 6.008, 19.721], [8.466, 6.016, 17.072], [7.977, 3.906, 13.982], [4.49, 4.622, 14.935], [7.498, 4.031, 17.675], [9.486, -0.187, 15.534], [8.815, 1.573, 11.276]]}, "notes_on_the_results": {"known_limit": "Where our DFT code holds a lanthanide's 4f shell in the core, it uses pslibrary's PAW files with an added f projector. That projector was set by agreement with VASP, so a repeat in VASP isn't wholly independent. "}, "run_times": ["melt and quench of 2 cells with the learned potential PET-MAD, 64 runs (164 atoms): 2,258 to 6,462 s each on 4 vCPUs (AMD EPYC, Intel Xeon).", "r²SCAN relaxation in our DFT code, 128 runs (164 atoms): 135 to 974 s each on 16 vCPUs (AMD EPYC, Intel Xeon).", "HSE06 single point in our DFT code, 4 runs (164 atoms): 419 to 680 s each on 16 vCPUs (AMD EPYC, Intel Xeon)."]}